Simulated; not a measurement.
{"formula": "ZrNi5", "space_group": "F-43m", "property": "relaxed structure and ground state", "method": {"name": "vdW-DF3-opt2", "program": "VASP 6.6.1", "in_general": "The crystal is relaxed with density functional theory in VASP, a plane-wave PAW code, using vdW-DF3-opt2, a nonlocal van der Waals functional, with spin. DFT starts from a learned potential's guess (PET-MAD or PET-OMat) where that lies near the starting structure, and from the starting structure too where the guess goes far. A few collinear magnetic orders are tried wherever a moment survives, and the relaxation keeps the starting symmetry unless such an order lowers it. All this is at 0 K, for perfectly ordered crystals, without zero-point energy, spin–orbit coupling or a Hubbard U. VASP gives the energies, forces and stresses, and our own optimiser moves the atoms and the cell, with the stress corrected for the finite cutoff."}, "values": {"volume_Å3_per_atom": 12.27, "density_g_per_cm3": 8.68, "formation_energy_eV_per_atom": -0.35, "band_gap_eV": 0.0, "magnetic_order": "none"}, "structure": {"cell": {"a": 6.653}, "sites": [["Zr", "4a", 0, 0, 0], ["Ni", "4c", 0.25, 0.25, 0.25], ["Ni", "16e", 0.624, 0.624, 0.624]], "relaxed_in": "vdW-DF3-opt2", "starting_structure": "a calculated one from the Materials Project", "before_relaxation": {"space_group": "F-43m", "cell": {"a": 6.648}, "sites": [["Zr", "4a", 0, 0, 0], ["Ni", "4c", 0.25, 0.25, 0.25], ["Ni", "16e", 0.6235, 0.6235, 0.6235]]}}, "notes_on_the_results": {"notes": ["Relaxed ZrNi₅: space group F-43m, 6 atoms in the primitive cell, 12.27 Å³ per atom, 8.68 g/cm³", "Neighbours: Zr has 16 Ni (12 at 2.76 and 4 at 2.88 Å). Ni1 has 12 Ni at 2.76 Å and 4 Zr at 2.88 Å. Ni2 has 9 Ni (3 at 2.33, 3 at 2.37 and 3 at 2.76 Å) and 3 Zr at 2.76 Å [icosahedron].", "Formation energy: −0.350 eV per atom, from hcp Zr (space group P6_3/mmc) and ferromagnetic fcc Ni (space group Fm-3m).", "Magnetism: no moments. No lower state came from starting with parallel or opposed spins. The first, coarse run had moments, which died in the relaxation.", "Band gap (vdW-DF3-opt2): none, so it is a metal. The density of states at the Fermi level, averaged over about 0.1 eV, is 1.22 per eV per atom."]}, "run_times": {"this_calculation": ["VASP, vdW-DF3-opt2 single point, 15 runs: from 37 s (6 atoms, 7×7×7 k-mesh, light settings) to 5.7 min (12 atoms, 256 k-points, spin-polarised, light settings) on 16 vCPUs, summing to 25 min.", "The learned potential PET-OMat, finite-difference Hessian to precondition DFT's relaxation, 2 runs (6 atoms): 9 s each on 4 vCPUs (Intel Xeon).", "VASP, vdW-DF3-opt2 relaxation, 2 runs (6 atoms, 7×7×7 k-mesh, spin-polarised, 3 steps): 5.0 to 5.5 min each on 16 vCPUs (AMD EPYC).", "VASP, vdW-DF3-opt2 single point with band energies (6 atoms, 9×9×9 k-mesh, bands at 68 k-points): 1.9 min on 16 vCPUs (AMD EPYC).", "Together these used 9.9 vCPU-hours."]}}